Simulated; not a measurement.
{"formula": "C5H4CoNO3P", "space_group": "P2_1/c", "property": "effective masses", "method": {"name": "r²SCAN+rVV10 without spin–orbit coupling or phonons, as the bare bands' conductivity masses, averaged over each edge's carriers at 300 K", "program": "The DFT code and BoltzTraP2 26.3.1"}, "notes": ["A carrier's mass is the harmonic mean over directions.", "The distance to the next band is the least at one k-point, among the states within 0.1 eV of the edge.", "A density-of-states mass is that of one band with both spins which would hold as many carriers.", "The moments are held in their order, which a real crystal may have lost at 300 K. Another order, even of nearly the same energy, can halve or double a heavy mass.", "Values are capped at 50 mₑ. A heavier mass is only rough, and the interpolation's noise can make it far too light.", "Coordinates of k are in the reciprocal axes of the conventional cell.", "The remaining notes are on the crystal's structure and ground state.", "Without a U, the gap in r²SCAN+rVV10 of a compound with moments on an open d shell can be several times too narrow.", "r²SCAN+rVV10 can choose the wrong magnetic order, or give one to a crystal that really has none."], "caution": "Some of these results are doubtful; see the notes after them.", "values": {"electron_mass_mₑ": 5.0, "electron_masses_by_direction_mₑ": {"along a": 2.0, "along b": 16, "normal to the ab plane": 34}, "electron_density_of_states_mass_mₑ": 3.3, "effective_density_of_conduction_states_at_300_K_per_cm3": 1.5e+20, "conduction_bottom_at": "zone-boundary point k = (0, 0, 0.5)", "distance_to_the_next_conduction_band_of_its_spin_eV": 0.06, "distance_to_the_conduction_bottom_of_the_other_spin_eV": 0.13, "hole_mass_mₑ": 30, "hole_masses_by_direction_mₑ": {"along c": 11, "normal to the bc plane": "over 50", "along b": "over 50"}, "hole_density_of_states_mass_mₑ": 10, "effective_density_of_valence_states_at_300_K_per_cm3": 7.9e+20, "valence_top_at": "zone-boundary point k = (0, 0.5, 0)", "distance_to_the_next_valence_band_of_its_spin_eV": 0.0, "distance_to_the_valence_top_of_the_other_spin_eV": 0.07}, "structure": {"cell": {"a": 5.095, "b": 14.837, "c": 9.504, "beta": 118.65}, "sites": [["N", "4e", 0.2211, 0.1019, 0.1509], ["H", "4e", 0.0263, 0.5533, 0.0895], ["H", "4e", -0.0025, 0.1769, 0.2441], ["H", "4e", 0.1684, 0.6, 0.8928], ["H", "4e", 0.434, 0.0174, 0.0675], ["Co", "4e", 0.2125, 0.2031, 0.0084], ["C", "4e", 0.0763, 0.041, 0.3357], ["C", "4e", 0.0932, 0.1115, 0.2448], ["C", "4e", 0.1885, 0.5428, 0.8272], ["C", "4e", 0.3218, 0.5534, 0.7294], ["C", "4e", 0.3342, 0.0212, 0.1451], ["P", "4e", 0.4553, 0.6626, 0.7066], ["O", "4e", 0.1935, 0.7277, 0.6586], ["O", "4e", 0.2854, 0.1875, 0.6299], ["O", "4e", 0.4523, 0.1504, 0.9229]], "relaxed_in": "r²SCAN+rVV10", "starting_structure": "a measured one from the Crystallography Open Database"}, "ground_state": {"method": "r²SCAN+rVV10", "program": "dft", "energy_above_hull_meV_per_atom": 198, "magnetic_order": "ferrimagnetic", "kind_of_order_is_decided_in_this_method": false}, "notes_on_the_results": {"notes": ["Holes, whose edge lies at the zone-boundary point k = (0, 0.5, 0): 10.7 mₑ along c, 150 normal to the bc plane and 1400 along b, with a harmonic mean of 29.9. Their density-of-states mass, that of one band with both spins which would hold as many carriers as all their valleys do, is 10.0 mₑ. At the edge's own wavevector, the next band of its spin lies 0.07 eV lower. Among the states within 0.1 eV of the edge, that vertical distance falls to zero. The other spin's edge lies about 0.07 eV lower.", "HSE06 puts the valence top at zone-boundary point k = (0.5, 0, 0), so the holes' masses may differ from these.", "The gap of these bands, 1.78 eV, is well under HSE06's, 3.72, but HSE06 can overstate the gaps of such compounds, so either may be the nearer.", "The remaining notes are on the crystal's structure and ground state.", "The magnetic order is undecided, since the lowest states are too close to rank with confidence.", "The gap depends on the order: in r²SCAN+rVV10 and on the same k-points, another state, with opposed spins and no net moment, has a gap that is 0.19 eV wider."], "on_the_method": {"known_error": "We have no test on magnets or on bands as narrow as its electrons' and holes', whose masses depend strongly on the functional, and whose real carriers often hop as small polarons."}}, "run_times": {"this_property": ["r²SCAN+rVV10 single point with band energies, 5 runs (60 atoms, 80 k-points, spin-polarised): from 1.8 min (bands at 1 k-point) to 11 min (bands at 320 k-points) on 16 vCPUs, summing to 36 min.", "BoltzTraP2, band interpolation and Boltzmann transport (60 atoms, 17 bands, 249 irreducible k-points): 5 s on 4 vCPUs (AMD EPYC).", "Together these used 9.7 vCPU-hours."]}}